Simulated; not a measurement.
{"formula": "Mg3PtIn", "space_group": "C2/m", "property": "plasma frequency and Fermi velocity", "method": {"name": "r²SCAN", "program": "The DFT code and BoltzTraP2 26.3.1", "known_error": "In our tests on 28 metals, its plasma frequencies missed the measured ones by 13% in the median and were mostly too high, most of all in the magnets Fe and FeSn, at 1.7 and 2.6 times the measured."}, "notes": ["BoltzTraP2 interpolated the bands from 2100 irreducible k-points. The sums over the Fermi surface are at 300 K, without spin–orbit coupling. The plasma frequency is Drude's, unscreened. All electrons are taken to have one mean free path λ, which isn't calculated. Correlations that make electrons heavier are left out."], "values": {"plasma_frequency_eV": 4.88, "rms_fermi_velocity_1e5_m_per_s": 8.85, "resistivity_times_mean_free_path_1e-16_ohm_m2": 19.2, "lowest_plasma_frequency_eV": 4.13, "highest_plasma_frequency_eV": 5.3, "resistivity_times_mean_free_path_along_best_axis_1e-16_ohm_m2": 15.4, "resistivity_times_mean_free_path_along_worst_axis_1e-16_ohm_m2": 25.6}, "structure": {"cell": {"a": 10.078, "b": 4.564, "c": 8.887, "beta": 92.44}, "sites": [["Mg", "4i", 0.0941, 0, 0.362], ["Mg", "4i", 0.1278, 0, 0.8947], ["Mg", "4i", 0.3865, 0, 0.3649], ["Pt", "4i", 0.2445, 0, 0.6184], ["In", "4i", 0.4113, 0, 0.8704]], "relaxed_in": "r²SCAN", "starting_structure": "a calculated one from the Alexandria database"}, "ground_state": {"method": "r²SCAN", "program": "dft", "energy_above_hull_meV_per_atom": 68, "magnetic_order": "none"}, "notes_on_the_results": {"notes": ["The plasma frequency is 5.30 eV along b, 5.12 at 21° from the normal to the ab plane and 4.13 at 19° from [10−1], with a root mean square of 4.88. On their own k-mesh, these sums have 0.24 states per eV and atom at the Fermi level.", "The resistivity times λ is 15.4 × 10⁻¹⁶ Ω m² along b, 19.2 at 22° from [101] and 25.6 at 15° from [10−1], with a harmonic mean of 19.2."]}, "run_times": {"this_property": ["r²SCAN single point with band energies, 8 runs (10 atoms, 240 k-points): from 16 s to 43 s (both of those: bands at 320 k-points) on 16 vCPUs (Intel Xeon), summing to 3.6 min.", "BoltzTraP2, band interpolation and Boltzmann transport, 4 runs (10 atoms, 5 bands): from 5 s (282 irreducible k-points) to 15 s (2,100 irreducible k-points) on 4 vCPUs (AMD EPYC), summing to 33 s.", "Together these used 60 vCPU-minutes."]}}